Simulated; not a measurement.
{"formula": "EuCO2Cl", "space_group": "C2/m", "property": "orbital make-up of the electronic states", "method": {"name": "r²SCAN, with Löwdin's projections of the states", "program": "our DFT code", "known_error": "In our tests on 61 crystals, our DFT code and VASP agreed within 0.05 eV on a centre and 1 point on a share nine times in ten, but another choice of orbitals often changes a share by 10 to 60% of itself, and typically moves a centre by 0.1 eV, or by 0.3 for an early metal's d and 0.7 for a metal's p."}, "notes": ["Our DFT code projects the states on free atoms' orbitals, made orthogonal by Löwdin's method, and our own script averages over energy, so counts and shares are approximate.", "A shell's centre is the mean energy of the middle 80% of its filled states, over all its element's atoms, and its marks are the means around their 10% and 90% points. Its count includes its share of the bonds, so a formally empty shell has one too.", "What a shell has below the lowest energy that is counted, as in the 2s bands of N, O and F, is left out, so its count can be short.", "Energies are from the valence-band top, and states are counted down to −12 eV. A shell may have gaps between its marks, so its centre is a mean and needn't be a level. Weight in a distant band can pull a mark far out, and the centre too.", "The shares of the highest filled and the lowest empty state are means over any states that are degenerate with them. Those within 0.3 eV can differ, since a flatter band nearby can outweigh that state.", "The rest of the states lies in shells that aren't named, such as most elements' outer s, or in no orbital, as between the atoms. Most metals' empty p shells aren't projected on, so their neighbours' counts and shares take in part of that weight.", "The d shell of Eu is wide enough to take in part of the neighbours' states, so its weight in the filled states can be too high.", "These states are calculated without spin–orbit coupling, which would split Eu 4f.", "The remaining notes are on the crystal's structure and ground state.", "r²SCAN can make the volume of a compound of divalent Eu 5% too small.", "r²SCAN puts europium's filled 4f states too high, so the real gap may be much wider than r²SCAN's.", "r²SCAN can choose the wrong magnetic order, or give one to a crystal that really has none."], "caution": "The crystal's structure or ground state is in some doubt; see the notes after the results.", "structure": {"cell": {"a": 5.947, "b": 5.815, "c": 9.023, "beta": 95.07}, "sites": [["Eu", "4i", 0.1981, 0, 0.2716], ["C", "4g", 0, 0.3706, 0], ["O", "8j", 0.0555, 0.2688, 0.8841], ["Cl", "4i", 0.2643, 0, 0.6073]], "relaxed_in": "r²SCAN", "starting_structure": "a calculated one, made by putting other elements into a structure from the Materials Project or the Crystallography Open Database and relaxing it with the learned potential PET-OMat"}, "values": {"filled_shells": {"Eu 5d": {"electrons_per_atom": 0.9, "centre_eV": -5.91, "lower_mark_eV": -9.7, "upper_mark_eV": -3.9}, "Eu 4f": {"electrons_per_atom": 6.8, "centre_eV": -0.15, "lower_mark_eV": -0.3, "upper_mark_eV": 0.0}, "C 2p": {"electrons_per_atom": 1.5, "centre_eV": -8.3, "lower_mark_eV": -9.8, "upper_mark_eV": -3.8}, "O 2p": {"electrons_per_atom": 4.6, "centre_eV": -6.28, "lower_mark_eV": -9.9, "upper_mark_eV": -3.8}, "Cl 3p": {"electrons_per_atom": 5.4, "centre_eV": -4.95, "lower_mark_eV": -5.9, "upper_mark_eV": -4.2}}, "shares_within_0.3_eV_of_the_valence_band_top_percent": {"Eu 4f": 97, "O 2p": 1, "C 2p": 1}, "shares_within_0.3_eV_of_the_conduction_band_bottom_percent": {"C 2p": 32, "O 2p": 31, "Eu 4f": 29, "Eu 5d": 4, "Cl 3p": 1, "the rest": 3}, "shares_of_the_highest_filled_state_percent": {"Eu 4f": 98, "Cl 3p": 1, "O 2p": 1}, "shares_of_the_lowest_empty_state_percent": {"Eu 4f": 51, "O 2p": 23, "C 2p": 20, "Eu 5d": 4, "the rest": 2}, "other_spins_edge_below_the_valence_band_top_eV": 3.37, "other_spins_edge_above_the_conduction_band_bottom_eV": 0.1, "top_and_bottom_have_opposite_spins": false}, "ground_state": {"method": "r²SCAN", "program": "our DFT code", "energy_above_hull_meV_per_atom": 48, "magnetic_order": "ferromagnetic", "kind_of_order_is_decided_in_this_method": false}, "notes_on_the_results": {"notes": ["The remaining notes are on the crystal's structure and ground state.", "Going by its formulas, the lowest mixture of competing phases holds more trivalent Eu than the crystal does. r²SCAN binds that ion too weakly, and so puts the crystal too low against that mixture.", "The magnetic order is undecided, since the lowest states are too close to rank with confidence."]}, "run_times": {"this_property": ["Our DFT code, r²SCAN single point with density of states (10 atoms, 196 k-points, 1,372-point k-mesh for the density of states, spin-polarised): 51 s on 16 vCPUs (Intel Xeon)."]}}